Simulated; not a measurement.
{"formula": "HfSiO4", "space_group": "I4_1/amd", "property": "a dopant's or impurity's charge states, levels and formation energy", "of": {"defect": "Pb on Hf's site"}, "series": ["Guests on Hf's site in HfSiO4 (I4_1/amd)", "Pb on Hf's site in different crystals"], "results": {"r²SCAN": {"method": {"name": "r²SCAN supercell at one k-point, searched from several starting structures in PBEsol, corrected for its size, and set against HSE06's band edges, with the energies of the states that are stable or nearly so from a larger supercell of 252 atoms", "program": "VASP 6.6.1 for the supercells and the alignment of the band edges, and our DFT code for the host's permittivities, gap in HSE06 and competing phases, with our own scripts for the search, the relaxations and the size correction", "known_error": "As it's run here, against 16 measured levels of s and p elements on a site (12 in Si or Ge), this method was 0.09 eV off on average, or 7% of the gap (34% at worst), where guessing mid-gap is 31% off. That passed our mark. It gave no value for 2 more. The tests of the method as it's run here weren't blind: the calculation, and our rules for which values count, were refined after results on those cases had been seen, though nothing was fitted to them. Formation energies were checked only for 8 interstitial 3d metals in Si, and were 0.43 eV (16%) from measured ones on average, and mostly too low.", "formation_energies": "They are VASP's, all lowered by 0.12 eV, which is our DFT code's difference from it on single points at a charge of −1, each with its own elements. That is because VASP's PAW files here are lighter. At a charge of +1 the shifted energy still lies about 0.13 eV above our DFT code's."}, "values": {"host_band_gap_in_HSE06_eV": 7.25, "stable_charges": [0, -1, -2], "transition_levels": [{"charges": "0/-1", "above_valence_band_eV": 3.54, "below_conduction_band_eV": 3.71}, {"charges": "-1/-2", "above_valence_band_eV": 3.69, "below_conduction_band_eV": 3.55}], "formation_energy_with_fermi_level_at_valence_band_top_eV": {"0": 1.81, "-1": 5.35, "-2": 9.04}, "formation_energy_with_fermi_level_in_mid_gap_eV": 1.72, "growth_for_these_energies": {"favours_the_defect": "most", "chemical_potentials_from_elements_at_0_K_eV": {"Pb": -1.69, "Hf": -9.45}, "in_equilibrium_with": ["O₂ gas at 1000 K and 1 bar", "solid PbSiO₃ from the Materials Project"]}, "unpaired_electrons": {"0": 0, "-1": 1, "-2": 0}, "capture_of_a_carrier": {"charge_before": -2, "captures": "hole", "zero_phonon_line_eV": 3.7, "relaxation_energy_eV": 0.96, "mean_phonon_energy_meV": 79, "huang_rhys_factor": 12.2, "classical_barrier_to_nonradiative_capture_eV": 1.94, "emission_peak_if_radiative_eV": 2.73, "emission_width_at_300_K_eV": 0.68}}, "bader_charges": {"method": "Bader's partition of r²SCAN's density in our DFT code, on VASP's structures and spins, in units of e. They are usually much smaller than formal charges.", "by_the_cell's_charge": {"0": {"guest": 2.37, "atom_that_it_replaces": 2.81, "nearest_neighbours": [{"element": "O", "count": 8, "mean_charge": -1.48, "in_the_perfect_crystal": -1.53}]}, "−1": {"guest": 1.92, "atom_that_it_replaces": 2.81, "nearest_neighbours": [{"element": "O", "count": 8, "mean_charge": -1.51, "in_the_perfect_crystal": -1.53}]}, "−2": {"guest": 1.51, "atom_that_it_replaces": 2.81, "nearest_neighbours": [{"element": "O", "count": 8, "mean_charge": -1.54, "in_the_perfect_crystal": -1.53}]}}}, "second_code": {"method": "Our DFT code repeated the stable states in r²SCAN as single points on VASP's structures and spins, with its own PAW files and its own energies of the elements. It then searched each for a lower electronic state, with the spin free and the atoms held. The structures, the band edges, any change in a larger supercell and any hydrogen-like estimate are taken from the first calculation, so those aren't checked. For a localised carrier only the closed shell at its structure was repeated, since its energy is taken from that.", "levels_above_valence_band": {"(0/−1)": {"VASP_eV": 3.54, "dft_eV": 3.67, "difference_as_percent_of_the_gap": 1.8}, "(−1/−2)": {"VASP_eV": 3.69, "dft_eV": 3.78, "difference_as_percent_of_the_gap": 1.2}}, "formation_energy_from_the_elements_in_mid_gap": {"VASP_eV": 9.61, "dft_eV": 9.48, "difference_as_percent": -1.3}, "search_by_charge": {"0": "It found no state more than 0.05 eV lower.", "−1": "It found no state more than 0.05 eV lower.", "−2": "It found no state more than 0.05 eV lower."}}, "g0w0": {"method": "Our DFT code ran G₀W₀ from r²SCAN, without spin–orbit coupling, on the host's own cell, with a k-mesh of 3×3×3, and on the defect's closed shells, with the supercell's 96 sites and one k-point. A closed shell's quasiparticle gives the level with the atoms held, and our own code corrects that for the cell's size, taking its charge as a point. VASP's energy of the relaxation that follows is added where an electron leaves, and subtracted where one arrives. A level that takes several electrons at once is the mean of its steps. These levels weren't converged in the cell's size or checked against measurements, and a d or f level can depend strongly on the functional from which G₀W₀ starts.", "host's_gap_eV": 8.12, "levels": {"(0/−1)": {"r²SCAN's_level_as_percent_of_HSE06's_gap": 49, "G₀W₀'s_level_above_its_valence_band_eV": 3.77, "as_percent_of_its_gap": 46, "steps": [{"from_charge": 0, "to_charge": -1, "G₀W₀'s_level_with_the_atoms_held_eV": 4.94, "r²SCAN's_relaxation_energy_eV": 1.16, "change_in_a_larger_supercell_eV": -0.01}]}, "(−1/−2)": {"r²SCAN's_level_as_percent_of_HSE06's_gap": 51, "G₀W₀'s_level_above_its_valence_band_eV": 3.81, "as_percent_of_its_gap": 47, "steps": [{"from_charge": -2, "to_charge": -1, "G₀W₀'s_level_with_the_atoms_held_eV": 2.91, "r²SCAN's_relaxation_energy_eV": 0.96, "change_in_a_larger_supercell_eV": -0.06}]}}}}, "HSE06": {"method": {"name": "HSE06 supercell at one k-point, with the atoms relaxed from where r²SCAN left them after a search in PBEsol, and corrected for its size, with r²SCAN's changes of energy in a larger supercell of 252 atoms", "program": "Our DFT code, after the semilocal runs in VASP 6.6.1, with our own scripts for the search, the relaxations and the size correction", "known_error": "As it's run here, against 18 measured levels of s and p elements on a site (13 in Si or Ge), this method was 0.08 eV off on average, or 9% of the gap (36% at worst), and mostly too high, where guessing mid-gap is 32% off. That passed our mark. The tests of the method as it's run here weren't blind: the calculation, and our rules for which values count, were refined after results on those cases had been seen, though nothing was fitted to them."}, "values": {"host_band_gap_eV": 7.25, "stable_charges": [0, -1, -2], "further_charges_may_be_stable": true, "transition_levels": [{"charges": "0/-1", "above_valence_band_eV": 3.65, "below_conduction_band_eV": 3.6}, {"charges": "-1/-2", "above_valence_band_eV": 3.73, "below_conduction_band_eV": 3.52}], "capture_of_a_carrier": {"charge_before": -1, "captures": "hole", "zero_phonon_line_eV": 3.65, "relaxation_energy_eV": 1.1, "mean_phonon_energy_meV": 80, "huang_rhys_factor": 13.7, "classical_barrier_to_nonradiative_capture_eV": 1.47, "emission_peak_if_radiative_eV": 2.55, "emission_width_at_300_K_eV": 0.73}}}, "DD-RSH-CAM": {"method": {"name": "DD-RSH-CAM supercell at one k-point, with the atoms relaxed from where r²SCAN left them after a search in PBEsol, and corrected for its size, with r²SCAN's changes of energy in a larger supercell of 252 atoms", "program": "Our DFT code, after the semilocal runs in VASP 6.6.1, with our own scripts for the search, the relaxations and the size correction", "known_error": "As it's run here, against 16 measured levels of s and p elements on a site (13 in Si or Ge), this method was 0.10 eV off on average, or 10% of the gap (42% at worst), and mostly too high, where guessing mid-gap is 31% off. That passed our mark. It gave no value for 2 more. The tests of the method as it's run here weren't blind: the calculation, and our rules for which values count, were refined after results on those cases had been seen, though nothing was fitted to them."}, "values": {"host_band_gap_eV": 8.89, "stable_charges": null, "transition_levels": [{"charges": "+1/0", "above_valence_band_eV": null, "below_conduction_band_eV": null}, {"charges": "0/-1", "above_valence_band_eV": 4.7, "below_conduction_band_eV": 4.19}, {"charges": "-1/-2", "above_valence_band_eV": 4.73, "below_conduction_band_eV": 4.17}], "capture_of_a_carrier": {"charge_before": -1, "captures": "hole", "zero_phonon_line_eV": 4.7, "relaxation_energy_eV": 1.21, "mean_phonon_energy_meV": 81, "huang_rhys_factor": 15.0, "classical_barrier_to_nonradiative_capture_eV": 2.52, "emission_peak_if_radiative_eV": 3.49, "emission_width_at_300_K_eV": 0.77}}}}, "agreement": "The functionals r²SCAN and HSE06 agree that this defect can turn negative (an acceptor level), and that it is stable at a charge of 0, −1 and −2. A level counts here however deep it is, and needn't dope the crystal. Further charges may be stable in HSE06. The defect has no settled list of charges in DD-RSH-CAM. Of the levels that can be compared, (0/−1) differs most: r²SCAN, HSE06 and DD-RSH-CAM put it 49%, 50% and 53% of the way up their gaps, and differ by 4% of the gap. Levels that aren't settled in DD-RSH-CAM are left out of this comparison, and may differ more. These results aren't independent: the hybrids start from r²SCAN's structures and spins, or from each other's, and try no other charge, and r²SCAN takes HSE06's band edges.", "formation_energy_from_the_elements_in_mid_gap": {"about": "The guest comes from its element at 0 K, and any atom that it replaces returns to its own, so no compound limits their chemical potentials. The Fermi level is in the middle of HSE06's gap, and each method has its own lowest charge there. The elements have r²SCAN's structures and magnetic orders in each method, but for weak moments and moves worth under 0.05 eV, and any change that r²SCAN found in a larger supercell is added in each. Unless it's noted otherwise, the r²SCAN and rev-vdW-DF2 values are VASP's, shifted by our DFT code's difference from it on single points in r²SCAN. The HSE06 value comes from the same code and supercells as its levels, with no dispersion forces. The rev-vdW-DF2 value comes from single points in VASP on r²SCAN's structures and spins, at each charge within 0.5 eV of the lowest in r²SCAN. HSE06's and rev-vdW-DF2's formation energies haven't been checked against measurements. The charge in mid-gap is −1 in r²SCAN, 0 in HSE06, −1 in rev-vdW-DF2. HSE06's value rests on elemental Hf, and a hybrid is poorly suited to a metal with partly filled d bands.", "r²SCAN": {"program": "VASP, shifted towards our DFT code", "charge": -1, "energy_eV": 9.48}, "HSE06": {"program": "our DFT code", "charge": 0, "energy_eV": 9.66, "by_charge_with_fermi_level_at_valence_band_top_eV": {"0": 9.66, "−1": 13.31, "−2": 17.04}}, "rev-vdW-DF2": {"program": "VASP, shifted towards our DFT code", "charge": -1, "energy_eV": 9.23}, "agreement": {"on_the_sign": "they agree", "spread_eV": 0.43, "spread_as_percent_of_the_mean_size": 5}}, "explaining_quantities": {"about": "These are for the first supercell, and the charges that came out stable, except those whose energy is only an estimate. Each functional relaxes from the last one's structure, and stops once it's predicted to gain under 8 meV more (16 in r²SCAN, after its first step), so distances may be a few hundredths of an Å off its own minimum, or still the last one's. One k-point can split bonds that should be equal, by as much as 6% for a soft centre in a narrow gap, and so a splitting of that size doesn't show a real distortion. A guest's move off its site may be false too. Orbitals are Kohn–Sham ones at the supercell's one k-point, which misses the band edges, and count from that functional's own valence-band top with no correction for the cell's charge, so they aren't transition levels. The nearest atoms needn't all be bonded.", "host_band_edges_on_r²SCAN's_structure_with_the_mean_potentials_aligned": {"r²SCAN": {"valence_band_top_eV": 0.0, "conduction_band_bottom_eV": 5.95}, "HSE06": {"valence_band_top_eV": -0.82, "conduction_band_bottom_eV": 6.43}}, "host_static_permittivity_in_r²SCAN_principal_values": [11.6, 11.6, 11.6], "r²SCAN": {"moments_and_shares": "within VASP's atomic spheres", "nearest_atoms_of_the_replaced_atom_Å": {"O": [2.11, 2.11, 2.11, 2.11, 2.26, 2.26, 2.26, 2.26]}, "by_charge": {"+1": {"is_settled": false, "nearest_atoms_Å": {"O": [2.13, 2.16, 2.16, 2.26, 2.3, 2.33, 2.34, 2.34]}, "guest_off_its_site_Å": 0.07, "largest_move_of_a_host_atom_Å": 0.11, "percent_of_the_trapped_carrier_on_the_guest": 0}, "0": {"nearest_atoms_Å": {"O": [2.16, 2.16, 2.17, 2.17, 2.33, 2.34, 2.34, 2.34]}, "guest_off_its_site_Å": 0.0, "largest_move_of_a_host_atom_Å": 0.08, "the_cell's_moment_μB": 0, "highest_filled_orbital": {"eV": -0.04, "percent_on_the_guest": 0}, "lowest_empty_orbital": {"eV": 2.99, "percent_on_the_guest": 45}}, "-1": {"no_atom_moved_in_this_functional": true, "nearest_atoms_Å": {"O": [2.25, 2.25, 2.25, 2.25, 2.44, 2.44, 2.44, 2.44]}, "guest_off_its_site_Å": 0.0, "largest_move_of_a_host_atom_Å": 0.18, "the_cell's_moment_μB": 1, "moment_on_the_guest_μB": 0.39, "highest_filled_orbital": {"eV": 2.31, "percent_on_the_guest": 42}, "lowest_empty_orbital": {"eV": 2.88, "percent_on_the_guest": 44}}, "-2": {"nearest_atoms_Å": {"O": [2.33, 2.33, 2.33, 2.33, 2.53, 2.53, 2.54, 2.54]}, "guest_off_its_site_Å": 0.0, "largest_move_of_a_host_atom_Å": 0.28, "the_cell's_moment_μB": 0, "highest_filled_orbital": {"eV": 2.28, "percent_on_the_guest": 42}, "lowest_empty_orbital": {"eV": 5.91, "percent_on_the_guest": 0}}}}, "HSE06": {"moments_and_shares": "Hirshfeld's and Voronoi's, in our DFT code", "nearest_atoms_of_the_replaced_atom_Å": {"O": [2.12, 2.12, 2.12, 2.12, 2.26, 2.26, 2.26, 2.26]}, "by_charge": {"0": {"nearest_atoms_Å": {"O": [2.16, 2.16, 2.16, 2.16, 2.33, 2.33, 2.33, 2.33]}, "guest_off_its_site_Å": 0.0, "largest_move_of_a_host_atom_Å": 0.07, "the_cell's_moment_μB": 0, "highest_filled_orbital": {"eV": -0.04, "percent_on_the_guest": 0}, "lowest_empty_orbital": {"eV": 4.3, "percent_on_the_guest": 36}}, "-1": {"nearest_atoms_Å": {"O": [2.24, 2.24, 2.24, 2.24, 2.43, 2.43, 2.43, 2.43]}, "guest_off_its_site_Å": 0.0, "largest_move_of_a_host_atom_Å": 0.17, "the_cell's_moment_μB": 1, "moment_on_the_guest_μB": 0.39, "highest_filled_orbital": {"eV": 2.8, "percent_on_the_guest": 35}, "lowest_empty_orbital": {"eV": 4.15, "percent_on_the_guest": 38}}, "-2": {"nearest_atoms_Å": {"O": [2.32, 2.32, 2.32, 2.32, 2.53, 2.53, 2.53, 2.53]}, "guest_off_its_site_Å": 0.0, "largest_move_of_a_host_atom_Å": 0.27, "the_cell's_moment_μB": 0, "highest_filled_orbital": {"eV": 2.78, "percent_on_the_guest": 37}, "lowest_empty_orbital": {"eV": 7.19, "percent_on_the_guest": 0}}}}, "DD-RSH-CAM": {"moments_and_shares": "Hirshfeld's and Voronoi's, in our DFT code", "nearest_atoms_of_the_replaced_atom_Å": {"O": [2.13, 2.13, 2.13, 2.13, 2.26, 2.26, 2.26, 2.26]}, "by_charge": {"+2": {"is_settled": false, "nearest_atoms_Å": {"O": [2.07, 2.08, 2.15, 2.17, 2.23, 2.26, 2.34, 2.63]}, "guest_off_its_site_Å": 0.27, "largest_move_of_a_host_atom_Å": 0.97, "the_cell's_moment_μB": 0, "highest_filled_orbital": {"eV": -0.07, "percent_on_the_guest": 0}, "lowest_empty_orbital": {"eV": 5.54, "percent_on_the_guest": 38}}, "+1": {"is_settled": false, "nearest_atoms_Å": {"O": [2.08, 2.14, 2.14, 2.23, 2.31, 2.31, 2.32, 2.33]}, "guest_off_its_site_Å": 0.14, "largest_move_of_a_host_atom_Å": 0.2, "the_cell's_moment_μB": 1, "moment_on_the_guest_μB": 0.01, "highest_filled_orbital": {"eV": -0.08, "percent_on_the_guest": 0}, "lowest_empty_orbital": {"eV": 3.37, "percent_on_the_guest": 0}}, "0": {"is_settled": false, "nearest_atoms_Å": {"O": [2.16, 2.16, 2.16, 2.16, 2.32, 2.32, 2.32, 2.32]}, "guest_off_its_site_Å": 0.0, "largest_move_of_a_host_atom_Å": 0.06, "the_cell's_moment_μB": 0, "highest_filled_orbital": {"eV": -0.04, "percent_on_the_guest": 0}, "lowest_empty_orbital": {"eV": 5.97, "percent_on_the_guest": 38}}, "-1": {"is_settled": false, "nearest_atoms_Å": {"O": [2.24, 2.24, 2.25, 2.25, 2.42, 2.42, 2.42, 2.42]}, "guest_off_its_site_Å": 0.0, "largest_move_of_a_host_atom_Å": 0.16, "the_cell's_moment_μB": 1, "moment_on_the_guest_μB": 0.41, "highest_filled_orbital": {"eV": 3.23, "percent_on_the_guest": 38}, "lowest_empty_orbital": {"eV": 5.78, "percent_on_the_guest": 40}}, "-2": {"is_settled": false, "nearest_atoms_Å": {"O": [2.33, 2.33, 2.33, 2.33, 2.53, 2.53, 2.53, 2.53]}, "guest_off_its_site_Å": 0.0, "largest_move_of_a_host_atom_Å": 0.27, "the_cell's_moment_μB": 0, "highest_filled_orbital": {"eV": 3.17, "percent_on_the_guest": 39}, "lowest_empty_orbital": {"eV": 8.82, "percent_on_the_guest": 0}}}}}, "structure": {"host": {"relaxed_in": "r²SCAN", "relaxed_by": "our DFT code", "origin_choice": 2, "cell": {"a": 6.581, "c": 5.971}, "sites": [["Hf", "4a", 0, 0.75, 0.125], ["Si", "4b", 0, 0.25, 0.375], ["O", "16h", 0, 0.0654, 0.1948]], "starting_structure": "a measured one from the Crystallography Open Database"}, "defect_in_r²SCAN": {"supercell_vectors_Å": [[6.581, -6.581, 5.971], [6.581, 6.581, 5.971], [-6.581, -6.581, 5.971]], "the_16_nearest_atoms_from_the_guest_by_charge_Å": {"+1, not settled": [["O", 0.0, -2.09, 0.4], ["O", 2.13, 0.08, -0.35], ["O", -2.13, 0.08, -0.35], ["O", 0.0, 2.22, 0.44], ["O", 0.0, -1.19, -1.96], ["O", 0.0, 1.31, -1.93], ["O", -1.24, 0.08, 1.98], ["O", 1.24, 0.08, 1.98], ["Si", 0.0, 0.08, -2.99], ["Si", 0.0, 0.08, 3.03], ["Hf", 0.0, -3.25, -1.49], ["Si", 0.0, -3.26, 1.53], ["Si", 3.31, 0.07, -1.48], ["Si", -3.31, 0.07, -1.48], ["Hf", 3.32, 0.07, 1.53], ["Hf", -3.31, 0.07, 1.53]], "0": [["O", 0.0, -2.13, 0.37], ["O", 2.13, 0.0, -0.38], ["O", 0.0, 2.13, 0.37], ["O", -2.13, 0.0, -0.38], ["O", 1.25, 0.0, 1.97], ["O", -1.25, 0.0, 1.97], ["O", 0.0, -1.25, -1.98], ["O", 0.0, 1.25, -1.98], ["Si", 0.0, 0.0, 3.01], ["Si", 0.0, 0.0, -3.02], ["Hf", 3.3, 0.0, 1.5], ["Hf", -3.3, 0.0, 1.5], ["Hf", 0.0, -3.3, -1.5], ["Hf", 0.0, 3.31, -1.51], ["Si", 0.0, -3.31, 1.5], ["Si", 0.0, 3.31, 1.5]], "-1": [["O", 0.0, 2.22, 0.37], ["O", -2.22, 0.0, -0.36], ["O", 2.22, 0.0, -0.36], ["O", 0.0, -2.22, 0.37], ["O", 0.0, 1.29, -2.07], ["O", 0.0, -1.3, -2.07], ["O", 1.29, 0.0, 2.07], ["O", -1.29, 0.0, 2.07], ["Si", 0.0, 0.0, -3.03], ["Si", 0.0, 0.0, 3.03], ["Hf", 0.0, 3.29, -1.5], ["Hf", 0.0, -3.3, -1.5], ["Hf", -3.29, 0.0, 1.5], ["Hf", 3.3, 0.0, 1.5], ["Si", -3.35, 0.0, -1.51], ["Si", 0.0, 3.35, 1.51]], "-2": [["O", 2.3, -0.01, -0.36], ["O", 0.0, -2.3, 0.35], ["O", -2.3, -0.01, -0.36], ["O", 0.0, 2.31, 0.35], ["O", 1.33, 0.0, 2.16], ["O", -1.33, 0.0, 2.15], ["O", 0.0, -1.33, -2.16], ["O", 0.0, 1.33, -2.16], ["Si", 0.0, 0.0, 3.05], ["Si", 0.0, 0.0, -3.06], ["Hf", 3.27, 0.0, 1.49], ["Hf", -3.27, 0.0, 1.49], ["Hf", 0.0, 3.27, -1.5], ["Hf", 0.0, -3.27, -1.5], ["Si", 0.0, 3.39, 1.51], ["Si", 3.39, 0.0, -1.51]]}}}, "notes": {"on all the methods": ["Charges from +2 to −2 were calculated, in a supercell of 96 atoms whose images lie 11.1 Å apart. There, at one mean-value k-point, away from Γ, VASP relaxed 33 defect structures with PBEsol, and then, with r²SCAN, the best at each charge that the defect held. A relaxation stops, often at its first step in the second functional, once it is predicted to gain under 4 meV more in the first or 8 meV in the second (16 after its first step), and that gain is counted. One that runs out of steps may have up to 50 meV left. The size correction (after Kumagai and Oba) uses a static permittivity of 11.6. Of the structures in PBEsol, 12 began from random distortions, at charges of 0, −1 and −2. Where PBEsol left other forms near the best there, the lowest few were relaxed in r²SCAN too. That stage found no clearly lower state that is counted.", "Spin–orbit coupling is left out, and could move a level in the 6p shell of Pb by half an eV or more, though hardly one in its 6s shell.", "An electron that might trap itself beside it wasn't sought.", "Only the nearest neighbours are listed, so longer bonds may be left out.", "Every value leaves out spin–orbit coupling, which in r²SCAN hardly changes the host's gap.", "The host was relaxed with its symmetry kept. On a coarser k-mesh that both codes took, VASP's gap with the supercell's PAW files differs from our DFT code's in HSE06 by −0.108 eV (−1.5%), and in DD-RSH-CAM by −0.195 eV (−2.2%). The conduction-band bottom is set by our DFT code's gap, so depths below it from VASP's cells would change by as much against VASP's own.", "DD-RSH-CAM's share of exact exchange comes from the electronic permittivity in r²SCAN, and wasn't made self-consistent. Fitted to the screening in the random-phase approximation on r²SCAN's bands, its inverse range is 1.49 Å⁻¹.", "The search can still miss a lower structure. In 91 settled defects of a random sample, twelve further random starting structures at each charge that they held lowered the least energy at some Fermi level by over 0.1 eV in 11, in r²SCAN's first supercell. The median of those falls was 0.4 eV (17% of the gap), and the largest 1.9 eV. Counting unstable charges too, 27 of 424 states fell by over 0.1 eV. This record's values include no such further random structures.", "To scale any error here, 0.1 eV is 1.4% of this crystal's gap in HSE06. The tests and other runs of ours that the methods' notes cite mostly used earlier builds of the programs."], "on r²SCAN": ["Aligned by the mean electrostatic potential, HSE06's valence-band top lies 0.82 eV below r²SCAN's, and its conduction-band bottom 0.48 eV above r²SCAN's, whose gap is 5.95 eV with the supercell's settings. Unless it is said below, a deep level stays put while those edges move, so its depth changes by that edge's shift.", "With r²SCAN, VASP also relaxed the states that are stable or nearly so in a larger supercell, of 252 atoms whose images lie 14.5 Å apart, and corrected them likewise. That changed their energies by −0.07 eV at +1 with the hole trapped, −0.02 eV at 0, −0.04 eV at −1 and −0.09 eV at −2. The results include those changes, while the structures and the relaxation that follows a capture are the first cell's. Any other charge takes the change of the nearest one that was repeated without a trapped carrier. Counting from the valence-band top, the first cell alone gave (+1/0) at 0.22 eV; (0/−1) at 3.55 eV; (−1/−2) at 3.75 eV. Not all of that is settled.", "At a charge of 0, it has 8 O at 2.16 to 2.34 Å, where Hf had 8 O at 2.12 to 2.26 Å. At a charge of −1, with one unpaired electron and 40% of the atoms' spin on one Pb, it has 8 O at 2.25 to 2.44 Å, where Hf had 8 O at 2.12 to 2.26 Å. At a charge of −2, it has 8 O at 2.33 to 2.54 Å, where Hf had 8 O at 2.12 to 2.26 Å. At a charge of +1 the defect has the localised hole. 49% of its orbital is on one O, with 13% in all on two more O nearby. The first O's bond to Si, of 1.63 Å, lengthens by 0.04 Å, its bond to Pb, of 2.17 Å, lengthens by 0.09 Å, and its bond to Hf, of 2.21 Å, lengthens by 0.08 Å.", "At a charge of +2 it or the atoms near it can rearrange, but the best such structure that was found misses being stable by 0.68 eV where it comes nearest: it has 7 O at 2.08 to 2.34 Å, where Hf had 8 O at 2.12 to 2.26 Å (of which 1 O is now 2.64 Å away), and lies 0.3 Å off the site, and one O atom has moved 0.9 Å off its site, and two O have formed a bond of 1.53 Å.", "At a charge of −2 the defect can capture a hole from the valence-band top, which frees 3.70 eV. The atoms then move, by 1.5 amu^½ Å in mass-weighted distance, and give 0.96 eV to phonons, so the emission peaks at 2.73 eV. Of that relaxation, 0.31 eV is the correction for the cell's size, mostly for the ions' polarisation beyond it. The motion and its forces are only those within the cell. By the forces that set off that motion, the phonons' mean energy is 79 meV, and so the Huang–Rhys factor is 12. That makes the band 0.65 eV wide at half its height in the cold, and 0.68 eV at 300 K. The two states' parabolas cross 1.9 eV up, which is the classical barrier to capture without light. Any error in HSE06's gap passes into these energies. Stiff modes rule the phonons' mean energy, so the Huang–Rhys factor is a lower bound. The hole is taken from its band's edge, though by this method it first traps itself in this crystal, by 0.36 eV, which would lower the zero-phonon line by as much. In our tests of an earlier version of this method in GaN, emission peaks were 0.15 to 0.9 eV too low, or 4 to 26% of its gap.", "A hole traps itself beside it by 0.27 eV, and in the perfect crystal by 0.36 eV, so the defect hardly binds it, and the energy and levels at a charge of +1 aren't counted.", "These numbers aren't settled, and are only for information. With the Fermi level at the valence-band top, the formation energy came out at 2.22 eV at a charge of +2 and 1.54 eV at +1. A localised carrier's energy is from an orbital of the distorted cell without it, and moves with its band edge from r²SCAN to HSE06. Counted from the valence-band top, the runs put the level (+1/0) at 0.27 eV.", "O₂ is taken as no richer than at 1000 K and 1 bar, and all else is at 0 K. With the Fermi level less than 2.72 eV below the conduction-band bottom its energy is below zero, so it would form until it had pushed the Fermi level back.", "In GaN, two holes that spread as far over their neighbours as this one still came out about 0.2 eV too deep, or 6% of its gap, in the larger supercell. The charge −1 is stable by only 0.08 eV, which is within this method's error, so it may not be stable at all. HSE06 often makes so wide a gap too narrow, by a few tenths of an eV or, in the widest, by over 2 eV, so levels may lie further from one edge or both than is given, and one just inside the true gap may be missed. The edges' error also passes into the formation energies of charged states, and of those with a shallow or localised carrier.", "The chemical potentials rest on energies at 0 K in r²SCAN, by our DFT code, of the elements, the host and any competing phases, each relaxed within its symmetry and searched for lower magnetic states in small cells. Those phases were picked from lists of known and predicted crystals by earlier calculations and learned potentials' estimates, so one may have been missed. Unmeasured cells that seem to be only the host with a little of the guest weren't counted.", "The formation energy depends only on the difference between the two chemical potentials, and other pairs may give the same."], "on HSE06": ["Our DFT code then relaxed the perfect cell and five of the defect's structures in HSE06, on the same lattice. The perfect cell's atoms moved by up to 0.01 Å, which gained 0.07 eV, and the defect's structures were given the same moves beforehand. The valence-band top and the gap of 7.24 eV are HSE06's by our DFT code for the crystal's own cell, whose atoms were relaxed likewise, but on a k-mesh and with its symmetry kept. That hardly changed the gap.", "The study in r²SCAN has these doubts. A hole traps itself beside it by 0.27 eV, and in the perfect crystal by 0.36 eV, so the defect hardly binds it, and the energy and levels at a charge of +1 aren't counted. The hybrid started only from its structures, so a level beside a charge of +1 isn't settled here either.", "At each structure's end our DFT code searched for a lower electronic state, with the net spin free. The atoms were held in that search, so it can miss a state that is lower only once they have moved. For the states that count it found none more than 0.03 eV lower.", "With r²SCAN, VASP also relaxed the states that are stable or nearly so in a larger supercell, of 252 atoms whose images lie 14.5 Å apart, and corrected them likewise. That changed their energies by −0.07 eV at +1, −0.02 eV at 0, −0.04 eV at −1 and −0.09 eV at −2. HSE06 wasn't run in that cell, and its energies at those charges are given the same changes. Any other charge takes the change of the nearest one that was repeated without a trapped carrier. Where its own hole is spread and not trapped, that state takes the change of the one without it.", "As the Fermi level rises through the gap, the defect's charge goes from 0 to −1, then −2. (0/−1) lies 3.65 eV above the valence-band top and 3.60 eV below the conduction-band bottom. (−1/−2) lies 3.73 eV above the valence-band top and 3.52 eV below the conduction-band bottom. No positive state was found to be stable in the gap (though the crossing (+2/0) lies only 0.05 eV inside the valence band).", "Counting from the valence-band top, the study from r²SCAN's energies, in the same gap, has (+1/0) at 0.27 eV; (0/−1) at 3.54 eV; (−1/−2) at 3.70 eV. That study's energy at a charge of +1 isn't plain r²SCAN's, whose self-interaction tends to spread a carrier. The trapped hole's energy is taken from its orbital, as calculated in the same structure without that carrier. Not all of that study's levels are settled.", "At a charge of 0, it has 8 O at 2.16 to 2.33 Å, where Hf had 8 O at 2.12 to 2.26 Å. At a charge of −1, with one unpaired electron and 39% of the atoms' spin on one Pb, it has 8 O at 2.24 to 2.43 Å, where Hf had 8 O at 2.12 to 2.26 Å. At a charge of −2, it has 8 O at 2.32 to 2.53 Å, where Hf had 8 O at 2.12 to 2.26 Å.", "At a charge of +2 it can rearrange, but the best such structure that was found misses being stable by 0.10 eV where it comes nearest: it has 7 O at 2.08 to 2.33 Å, where Hf had 8 O at 2.12 to 2.26 Å (of which 1 O is now 2.64 Å away), and lies 0.3 Å off the site, and one O atom has moved 0.9 Å off its site, and two O have formed a bond of 1.46 Å.", "The defect's own relaxation in HSE06 gained 0.10 eV at +2, 0.03 eV at +1, 0.04 eV at 0, 0.02 eV at −1 and 0.03 eV at −2.", "At a charge of −1 the defect can capture a hole from the valence-band top, which frees 3.65 eV. The atoms then move, by 1.4 amu^½ Å in mass-weighted distance, and give 1.10 eV to phonons, so the emission peaks at 2.55 eV. Of that relaxation, 0.35 eV is the correction for the cell's size, mostly for the ions' polarisation beyond it. The motion and its forces are only those within the cell. By the forces that set off that motion, the phonons' mean energy is 80 meV, and so the Huang–Rhys factor is 14. That makes the band 0.70 eV wide at half its height in the cold, and 0.73 eV at 300 K. The two states' parabolas cross 1.5 eV up, which is the classical barrier to capture without light. Any error in HSE06's gap passes into these energies. Stiff modes rule the phonons' mean energy, so the Huang–Rhys factor is a lower bound. This hybrid's light, as it's calculated here, wasn't checked against measurement.", "The charge −1 is stable by only 0.04 eV, which is within this method's error, so it may not be stable at all. HSE06 often makes so wide a gap too narrow, by a few tenths of an eV or, in the widest, by over 2 eV, so levels may lie further from one edge or both than is given, and one just inside the true gap may be missed."], "on DD-RSH-CAM": ["Our DFT code then relaxed the perfect cell and five of the defect's structures in DD-RSH-CAM, on the same lattice. The perfect cell's atoms moved by up to 0.01 Å, which gained 0.30 eV, and the defect's structures were given the same moves beforehand. The valence-band top and the gap of 8.89 eV are DD-RSH-CAM's by our DFT code for the crystal's own cell, whose atoms were relaxed likewise, but on a k-mesh and with its symmetry kept. That narrowed the gap by 0.03 eV. DD-RSH-CAM's share of exact exchange falls from 100% at short range to 27% at long range, which is the inverse of the crystal's electronic permittivity, and is half way between at 0.3 Å. Where a band edge is made of d levels whose shell isn't full, DD-RSH-CAM's gap can be far too wide: by 1 to 3 eV in the monoxides from MnO to NiO (Liu et al., 2020, J. Phys.: Condens. Matter 32, 015502). In our tests it is 0.7 eV too wide in TiO₂, whose shell is empty, and in LiCoO₂, whose cobalt has no moment, it is 6.5 eV where HSE06 gives 4.2.", "The study in r²SCAN has these doubts. A hole traps itself beside it by 0.27 eV, and in the perfect crystal by 0.36 eV, so the defect hardly binds it, and the energy and levels at a charge of +1 aren't counted. The hybrid started only from its structures, so a level beside a charge of +1 isn't settled here either.", "At a charge of +2, some of the holes are in a bond between the host's own O atoms. In DD-RSH-CAM the lowest such bond that we found in the perfect crystal, calculated likewise, has its own level (+2/0) 0.98 eV above the valence-band top. The defect's state in DD-RSH-CAM lies about as low as it would with such holes in such bonds far away (by that bond's energy in the first supercell), so they are taken as the host's, and that method counts no charge from +2 up. Whether a charge more positive than +1 is stable isn't known.", "At each structure's end our DFT code searched for a lower electronic state, with the net spin free. The atoms were held in that search, so it can miss a state that is lower only once they have moved. For the states that count it found none more than 0.03 eV lower.", "With r²SCAN, VASP also relaxed the states that are stable or nearly so in a larger supercell, of 252 atoms whose images lie 14.5 Å apart, and corrected them likewise. That changed their energies by −0.07 eV at +1, −0.02 eV at 0, −0.04 eV at −1 and −0.09 eV at −2. DD-RSH-CAM wasn't run in that cell, and its energies at those charges are given the same changes. Any other charge takes the change of the nearest one that was repeated without a trapped carrier. Where its own hole is spread and not trapped, that state takes the change of the one without it.", "As the Fermi level rises through the gap, the defect's charge seems to go from +2 to +1, then 0, then −1, then −2. (+2/+1) isn't settled, and came out 0.95 eV above the valence-band top and 7.94 eV below the conduction-band bottom. (+1/0) isn't settled, and came out 1.05 eV above the valence-band top and 7.85 eV below the conduction-band bottom. (0/−1) lies 4.70 eV above the valence-band top and 4.19 eV below the conduction-band bottom. (−1/−2) lies 4.73 eV above the valence-band top and 4.17 eV below the conduction-band bottom.", "Counting from the valence-band top, the study from r²SCAN's energies, in HSE06's gap of 7.2 eV, has (+1/0) at 0.27 eV; (0/−1) at 3.54 eV; (−1/−2) at 3.70 eV. That puts (+1/0) 6.98 eV, (0/−1) 3.71 eV and (−1/−2) 3.55 eV below HSE06's conduction-band bottom. That study's energy at a charge of +1 isn't plain r²SCAN's, whose self-interaction tends to spread a carrier. The trapped hole's energy is taken from its orbital, as calculated in the same structure without that carrier. Not all of that study's levels are settled.", "At a charge of 0, it has 8 O at 2.16 to 2.32 Å, where Hf had 8 O at 2.13 to 2.26 Å. At a charge of +1, with one unpaired electron and 85% of the atoms' spin on one O, it has 8 O at 2.08 to 2.33 Å, where Hf had 8 O at 2.13 to 2.26 Å. At a charge of −1, with one unpaired electron and 41% of the atoms' spin on one Pb, it has 8 O at 2.24 to 2.42 Å, where Hf had 8 O at 2.13 to 2.26 Å. At a charge of +2, it has 7 O at 2.07 to 2.34 Å, where Hf had 8 O at 2.13 to 2.26 Å (of which 1 O is now 2.63 Å away), and lies 0.3 Å off the site, and one O atom has moved 1.0 Å off its site, and two O have formed a bond of 1.43 Å. At a charge of −2, it has 8 O at 2.33 to 2.53 Å, where Hf had 8 O at 2.13 to 2.26 Å.", "The defect's own relaxation in DD-RSH-CAM gained 0.18 eV at +2, 0.27 eV at +1, 0.05 eV at 0, 0.02 eV at −1 and 0.01 eV at −2.", "At a charge of −1 the defect can capture a hole from the valence-band top, which frees 4.70 eV. The atoms then move, by 1.4 amu^½ Å in mass-weighted distance, and give 1.21 eV to phonons, so the emission peaks at 3.49 eV. Of that relaxation, 0.36 eV is the correction for the cell's size, mostly for the ions' polarisation beyond it. The motion and its forces are only those within the cell. By the forces that set off that motion, the phonons' mean energy is 81 meV, and so the Huang–Rhys factor is 15. That makes the band 0.74 eV wide at half its height in the cold, and 0.77 eV at 300 K. The two states' parabolas cross 2.5 eV up, which is the classical barrier to capture without light. Any error in DD-RSH-CAM's gap passes into these energies. Stiff modes rule the phonons' mean energy, so the Huang–Rhys factor is a lower bound. This hybrid's light, as it's calculated here, wasn't checked against measurement.", "The charge −1 is stable by only 0.02 eV, which is within this method's error, so it may not be stable at all.", "The search can miss holes that are trapped on separate anions, and the hybrid was given a further start for them only where its notes say so, on one choice of atoms. So a state with several holes may lie lower than any here, by some tenths of an eV or more, which would move or add levels on the valence band's side.", "This Pb has no valence electron left to give once the defect's charge is 0, so at +2 the further holes are on the host's atoms."]}, "run_times": ["HSE06 single point, with a search for lower states, in our DFT code, 2 runs (96 atoms): 229 to 658 s each on 8 vCPUs (AMD EPYC).", "HSE06 relaxation, with a search for lower states, in our DFT code, 6 runs (96 atoms): 410 to 1,724 s each on 8 vCPUs (AMD EPYC).", "HSE06 band edges of the host in our DFT code (12 atoms): 18 s on 16 vCPUs (AMD EPYC).", "HSE06 relaxation of the host's own cell in our DFT code (12 atoms): 39 s on 8 vCPUs (AMD EPYC).", "HSE06 band edges of the host in our DFT code (12 atoms): 88 s on 8 vCPUs (Intel Xeon).", "DD-RSH-CAM single point, with a search for lower states, in our DFT code, 2 runs (96 atoms): 383 to 839 s each on 8 vCPUs (AMD EPYC, Intel Xeon).", "DD-RSH-CAM relaxation, with a search for lower states, in our DFT code, 6 runs (96 atoms): 620 to 6,075 s each on 8 vCPUs (AMD EPYC, Intel Xeon).", "DD-RSH-CAM band edges of the host in our DFT code (12 atoms): 33 s on 16 vCPUs (AMD EPYC).", "DD-RSH-CAM relaxation of the host's own cell in our DFT code (12 atoms): 637 s on 8 vCPUs (Intel Xeon).", "DD-RSH-CAM band edges of the host in our DFT code (12 atoms): 148 s on 8 vCPUs (Intel Xeon).", "HSE06 single point of a reference in our DFT code, 2 runs (1 to 2 atoms): 18 to 61 s each on 8 vCPUs (AMD EPYC).", "r²SCAN single point, with a search for lower states, in our DFT code, 5 runs (96 atoms): 58 to 99 s each on 8 vCPUs (AMD EPYC, Intel Xeon).", "r²SCAN single point of a reference in our DFT code, 2 runs (1 to 2 atoms): 4 to 7 s each on 8 vCPUs (AMD EPYC).", "G₀W₀ of the host in our DFT code (12 atoms): 10 s on 16 vCPUs (AMD EPYC).", "G₀W₀ of a doped supercell in our DFT code, 2 runs (96 atoms): 100 to 108 s each on 16 vCPUs (AMD EPYC, Intel Xeon)."]}